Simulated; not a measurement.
{"formula": "Sb2Se3", "space_group": "Pnma", "property": "point defect", "of": {"defect": "interstitial Se"}, "method": {"name": "r²SCAN+rVV10 supercell at one k-point, searched from several starting structures in PBEsol, corrected for its size, and set against HSE06's band edges", "program": "VASP 6.6.1, with our DFT code for the band edges and the permittivity, and pydefect 0.10.1 for the correction"}, "notes": ["Charges from 0 to −2 were calculated, in a supercell of 60 atoms whose images lie 11.5 Å apart. There, at one mean-value k-point, away from Γ, VASP relaxed eleven defect structures with PBEsol, and then, with r²SCAN+rVV10, the best at each charge that the defect held. A relaxation stops, often at its first step in the second functional, once it is predicted to gain under 4 meV more in the first or 8 meV in the second, and that gain is counted. One that runs out of steps may have up to 50 meV left. The size correction (after Kumagai and Oba) uses a static permittivity of 11.5 to 16.3 by axis.", "Only its likeliest places were calculated, so a lower one may have been missed. Only the nearest neighbours are listed, so longer bonds may be left out.", "The remaining notes are on the crystal's structure and ground state.", "A crystal with this formula and space group has been made, but this one began from another, predicted structure, and needn't have the same arrangement of atoms.", "Without spin–orbit coupling, a narrow gap in r²SCAN+rVV10 of a compound of Sb, Te, Hg or Tl can be too wide as well as too narrow."], "caution": "Some of these results are doubtful; see the notes after them.", "values": {"stable_charges": null, "transition_levels": null, "formation_energy_with_fermi_level_at_valence_band_top_eV": null, "formation_energy_with_fermi_level_in_mid_gap_eV": null}, "structure": {"cell": {"a": 12.557, "b": 3.818, "c": 12.446}, "sites": [["Sb", "4c", 0.0339, 0.25, 0.2383], ["Sb", "4c", 0.2453, 0.25, 0.442], ["Se", "4c", 0.1109, 0.25, 0.961], ["Se", "4c", 0.2403, 0.25, 0.2336], ["Se", "4c", 0.485, 0.25, 0.8837]], "relaxed_in": "r²SCAN+rVV10", "starting_structure": "a calculated one from the Alexandria database"}, "ground_state": {"method": "r²SCAN+rVV10", "program": "our DFT code", "energy_above_hull_meV_per_atom": 67, "magnetic_order": "none"}, "notes_on_the_results": {"notes": ["The perfect crystal gains by a distortion that a defect or a carrier set off in another calculation, so it is probably unstable at 0 K, and these numbers are for the undistorted form.", "The band edges are HSE06's, by our DFT code, 0.9 eV apart. Aligned by the mean electrostatic potential, HSE06's valence-band top lies 0.15 eV below r²SCAN+rVV10's, and its conduction-band bottom 0.17 eV above r²SCAN+rVV10's, whose gap is 0.56 eV with the supercell's settings. These values leave out spin–orbit coupling, which narrows the ground state's gap by 0.07 eV. Unless it is said below, a deep level stays put while those edges move, so its depth changes by that edge's shift.", "The defect's levels aren't settled, since at a charge of −2 the whole cell rearranged. Started from the same rearrangement, the perfect supercell gains nothing that matters in PBEsol, so the rearrangement is the defect's own, and reaches too far for this cell.", "The study goes on without counting those runs of the defect, so none of the numbers below is settled. The states that are counted give no level in the gap.", "At a charge of 0, it has 1 Se at 2.32 Å and 1 Sb at 2.62 Å, and one Sb atom has moved 0.8 Å away from it.", "Formation energy, not settled: 0.80 eV with the Fermi level in mid-gap (0.80 eV at the valence-band top and 0.80 eV at the conduction-band bottom), under the conditions of growth that favour the defect most, with a chemical potential, counted from the element at 0 K, of −0.26 eV for Se, in equilibrium with solid SbSe₂ (structure by analogy) and solid Sb₈Se₉ (structure by analogy). These energies put the crystal 17 meV per atom above its competing phases of other formulas, which is within the functional's error, so it is taken as level with them, which narrows the chemical potentials' range or fixes them.", "At a charge of −2 at least one starting structure didn't settle, or rearranged the whole cell, and is left out. No run was made at a positive charge, since the search stops where PBEsol shows no level of the defect's own for more holes, so such a state isn't ruled out.", "These further numbers aren't settled. Another state at a charge of −2 isn't counted, since the whole cell rearranged. If it is counted, then by r²SCAN+rVV10's own states, at 0, −1 and −2, the uncounted state at a charge of −2 misses being stable by 0.19 eV.", "The remaining notes are on the crystal's structure and ground state.", "The crystal lies 67 meV per atom above another structure of this formula, a measured one (COD 1537807) in space group Pnma too but with its atoms arranged differently."], "on_the_method": {"known_error": "This sort of defect wasn't checked systematically, but donors' levels deeper than 0.1 eV were 0.4 eV from measured ones on average, and anion vacancies' 0.6 eV; formation energies were 0.5 eV off for Schottky and Frenkel pairs, nearly all in halides, and a like calculation of neutral oxygen vacancies was 0.8 eV off."}}, "run_times": {"this_property": ["Our DFT code, r²SCAN single point (20 atoms, 20 k-points): 20 s on 4 vCPUs (AMD EPYC).", "Our DFT code, r²SCAN single point (20 atoms, 90 k-points): 13 s on 16 vCPUs (AMD EPYC).", "Our DFT code, r²SCAN single point with band energies (20 atoms, 40 k-points, bands at 74 k-points): 32 s on 16 vCPUs (AMD EPYC).", "Our DFT code, r²SCAN single point with band energies, 2 runs (20 atoms, bands at 4 k-points): 17 s (32 k-points) and 30 s (40 k-points) on 4 vCPUs (AMD EPYC).", "Our DFT code, HSE06 single point with band energies (20 atoms, 32 k-points, bands at 1 k-point): 3.0 min on 32 vCPUs (AMD EPYC).", "Our DFT code, r²SCAN DFPT Γ-point phonons, permittivity and Born charges with their ground state (20 atoms, 90 k-points, further k-points of its own for the field's response): 4.6 min on 16 vCPUs (Intel Xeon).", "pydefect, finite-size charge corrections, 8 runs: 2 s each on 4 vCPUs (Intel Xeon), summing to 16 s.", "Its runs, timed or not, include those on the perfect crystal, and any on an element, but not those behind its hull of competing phases."]}}